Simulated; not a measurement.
{"formula": "Zn4B6O13", "space_group": "I-43m", "property": "point defect", "of": {"defect": "interstitial Zn"}, "method": {"name": "HSE06 supercell at one k-point, with the atoms held where r²SCAN left them after a search in PBEsol, and corrected for its size", "program": "VASP 6.6.1, with our DFT code for the band gap and the permittivities, and pydefect 0.10.1 for the correction"}, "notes": ["Charges from +2 to 0 were calculated, in a supercell of 92 atoms whose images lie 10.6 Å apart. There, at one mean-value k-point, away from Γ, VASP relaxed seven defect structures with PBEsol, and then, with r²SCAN, the best at each charge that the defect held. A relaxation stops, often at its first step in the second functional, once it is predicted to gain under 4 meV more in the first or 8 meV in the second, and that gain is counted. One that runs out of steps may have up to 50 meV left. The size correction (after Kumagai and Oba) uses a static permittivity of 7.3.", "Each charge's spin was chosen at a k-point that splits degenerate levels, and in PBEsol unless another came close there, so a higher one may be the true one. Only its likeliest places were calculated, so a lower one may have been missed. Only the nearest neighbours are listed, so longer bonds may be left out.", "The remaining notes are on the crystal's structure and ground state.", "The gap in r²SCAN is typically 20 to 30% too narrow, by our tests."], "caution": "Some of these results are doubtful; see the notes after them.", "values": {"host_band_gap_eV": 5.48, "stable_charges": [2, 1, 0], "further_charges_may_be_stable": true, "transition_levels": [{"charges": "+2/+1", "above_valence_band_eV": 3.27, "below_conduction_band_eV": 2.21}, {"charges": "+1/0", "above_valence_band_eV": 3.77, "below_conduction_band_eV": 1.71}]}, "structure": {"cell": {"a": 7.462}, "sites": [["Zn", "8c", 0.1527, 0.1527, 0.1527], ["B", "12d", 0.25, 0.5, 0], ["O", "2a", 0, 0, 0], ["O", "24g", 0.14, 0.14, 0.4151]], "relaxed_in": "r²SCAN", "starting_structure": "a measured one from the Crystallography Open Database"}, "ground_state": {"method": "r²SCAN", "program": "our DFT code", "energy_above_hull_meV_per_atom": 0, "magnetic_order": "none"}, "notes_on_the_results": {"notes": ["VASP then ran HSE06 on three of the defect's structures and on the perfect cell, with the atoms held. Those are the states that were stable in r²SCAN or might become so, and the hybrid hasn't tested any other charge. The valence-band top is the perfect cell's highest level, moved by r²SCAN's step from its k-point to the true top, and the gap of 5.5 eV is HSE06's by our DFT code.", "As the Fermi level rises through the gap, the defect's charge goes from +2 to +1, then 0. (+2/+1) lies 3.27 eV above the valence-band top and 2.21 eV below the conduction-band bottom. (+1/0) lies 3.77 eV above the valence-band top and 1.71 eV below the conduction-band bottom. No negative state was found to be stable in the gap.", "Counting from the valence-band top, the study from r²SCAN's energies, in the same gap, has (+2/+1) at 3.16 eV; (+1/0) at 3.70 eV.", "At a charge of +2, it has 4 O at 1.99 to 2.02 Å. At a charge of +1, with one unpaired electron and 54% of the atoms' spin on one Zn and one O, it has 4 O at 2.06 to 2.44 Å. At a charge of 0, it has 3 O at 2.12 Å and 4 Zn at 2.42 to 2.55 Å.", "No run was made at a negative charge, since the search stops where PBEsol shows no level of the defect's own for more electrons, so such a state isn't ruled out.", "HSE06 often makes so wide a gap too narrow, by a few tenths of an eV or, in the widest, by over 2 eV, so levels may lie further from one edge or both than is given, and one just inside the true gap may be missed."], "on_the_method": {"known_error": "This sort of defect wasn't checked systematically, but donors' levels deeper than 0.1 eV were 0.3 eV from measured ones on average, and anion vacancies' 0.5 eV."}}, "run_times": {"this_property": ["Our DFT code, r²SCAN single point (23 atoms, 4×4×4 k-mesh): 10 s on 4 vCPUs (AMD EPYC).", "Our DFT code, HSE06 single point with band energies (23 atoms, 3×3×3 k-mesh, bands at 1 k-point): 18 s on 16 vCPUs (AMD EPYC).", "Our DFT code, r²SCAN single point with band energies (23 atoms, 5×5×5 k-mesh, bands at 4 k-points): 12 s on 4 vCPUs (AMD EPYC).", "Our DFT code, r²SCAN DFPT Γ-point phonons, permittivity and Born charges with their ground state (23 atoms, 4×4×4 k-mesh, further k-points of its own for the field's response): 81 s on 4 vCPUs (AMD EPYC 9R45).", "pydefect, finite-size charge corrections, 9 runs: 2 to 3 s each on 4 vCPUs, summing to 22 s.", "Its runs, timed or not, include those on the perfect crystal, and the semilocal search for the defect's structures."]}}